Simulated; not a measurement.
{"formula": "Ba2CdThTe5", "space_group": "Cmc2_1", "property": "electric field gradients and quadrupole couplings", "method": {"name": "r²SCAN+rVV10", "program": "dft", "known_error": "In our tests on 74 crystals, 83 quadrupole couplings of various elements lay typically 10% from the measured ones, and within 25% four times in five, though small ones can be far off."}, "notes": ["The gradients are for atoms at rest. Vzz is the tensor's principal value of largest size. A coupling is the size of eQVzz/h, for the isotope's tabulated quadrupole moment Q (Stone, IAEA, INDC(NDS)-0833, 2021). A site's number counts its element's sites in the structure's order.", "Spin–orbit coupling is left out, which can move the gradients at and beside Th and Te. In our tests it moved some heavy elements' by next to nothing, and Bi's in Bi₂Se₃ by over half.", "We haven't compared a gradient at Th with measurement, so the known error doesn't cover it.", "The remaining notes are on the crystal's structure and ground state.", "Without spin–orbit coupling, a narrow gap in r²SCAN+rVV10 of a compound of Sb, Te, Hg or Tl can be too wide as well as too narrow.", "With spin–orbit coupling a gap in r²SCAN+rVV10 is usually too narrow, so it needn't be nearer the real one than the gap without."], "caution": "The crystal's structure or ground state is in some doubt; see the notes after the results.", "values": {"sites": {"Ba1": {"Vzz_1e21_V_per_m2": 5.65, "asymmetry": 0.66, "Vzz_axis": "at 90° to its shortest bond (to Te)", "isotope": "137Ba", "quadrupole_coupling_size_MHz": 32.3, "highest_NQR_line_MHz": 17.3}, "Ba2": {"Vzz_1e21_V_per_m2": 4.66, "asymmetry": 0.47, "Vzz_axis": "at 76° to its shortest bond (to Te)", "isotope": "137Ba", "quadrupole_coupling_size_MHz": 26.6, "highest_NQR_line_MHz": 13.8}, "Cd": {"Vzz_1e21_V_per_m2": 12.3, "asymmetry": 0.47}, "Th": {"Vzz_1e21_V_per_m2": -11.8, "asymmetry": 0.77, "isotope": "229Th", "quadrupole_coupling_size_MHz": 889, "highest_NQR_line_MHz": 244}, "Te1": {"Vzz_1e21_V_per_m2": -20.7, "asymmetry": 0.73}, "Te2": {"Vzz_1e21_V_per_m2": -5.36, "asymmetry": 0.52}, "Te3": {"Vzz_1e21_V_per_m2": 7.99, "asymmetry": 0.59}, "Te4": {"Vzz_1e21_V_per_m2": 5.26, "asymmetry": 0.78}, "Te5": {"Vzz_1e21_V_per_m2": 26.2, "asymmetry": 0.11}}}, "structure": {"cell": {"a": 4.649, "b": 20.083, "c": 14.196}, "sites": [["Ba", "4a", 0, 0.1117, 0], ["Ba", "4a", 0, 0.1233, 0.3683], ["Cd", "4a", 0, 0.4474, 0.2426], ["Th", "4a", 0, 0.205, 0.6703], ["Te", "4a", 0, 0.0508, 0.6299], ["Te", "4a", 0, 0.29, 0.0219], ["Te", "4a", 0, 0.3057, 0.3225], ["Te", "4a", 0, 0.3579, 0.6813], ["Te", "4a", 0, 0.4972, 0.919]], "relaxed_in": "r²SCAN+rVV10", "starting_structure": "a calculated one from the Alexandria database"}, "ground_state": {"method": "r²SCAN+rVV10", "program": "dft", "energy_above_hull_meV_per_atom": 0, "magnetic_order": "none"}, "notes_on_the_results": {"notes": ["The remaining notes are on the crystal's structure and ground state.", "The ground state's band edges weren't searched for again with spin–orbit coupling, so its gap with that may be too wide."]}, "run_times": {"this_property": ["r²SCAN+rVV10 single point with electric field gradients (18 atoms, 81 k-points): 35 s on 16 vCPUs (Intel Xeon)."]}}